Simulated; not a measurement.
{"material": "Nb on GaSb(001)", "family": "semiconductors under one contact", "design": {"semiconductor": "GaSb", "face": "(001)", "contact": "Nb"}, "name": "Nb on GaSb(001)", "semiconductor": "GaSb", "semiconductor_face": "(001)", "contact": "Nb", "contact_structure": "bcc", "contact_space_group": "Im-3m", "spin": "none, so any magnetic order is left out", "terminating_element": null, "segregated_element": null, "method": "Periodic cells of alternating semiconductor and contact, each with two interfaces and its own orientation of the contact, which takes the strain. The learned potential PET-MAD chose each cell's endings and arrangement. Our DFT code then relaxed all but the semiconductor's middle in r²SCAN (PAW, 480 eV). A barrier joins r²SCAN's Fermi level to the bulk's HSE06 band edges through the electrostatic potential in that middle, with spin–orbit coupling in the valence edge. It and the interface energy are means of the cell's two interfaces. The interface energy is against the bulk semiconductor and the strained contact, whose strain energy is the learned potential's, at the chemical potentials given, which are in the middle of any range that is left free, and against the pure element for any added atoms. That with no reservoir has each cell at the potentials that favour it least, of those that the two crystals allow. A relaxation has settled once its forces are under 0.12 eV/Å and the next step promises under 0.03 eV, or once they are under 0.35 eV/Å and two steps have gained under 0.03 eV.", "check_against_measurements": {"summary": "The calculated electron barriers were compared with 84 published values, for cleanly laid metals and a few silicides on 16 semiconductors, and their difference between two semiconductors under one contact was 0.42 eV off (root mean square), or 0.38 eV without two partly finished cases. Diamond, SiC, GaN and ZnO were then set aside, as their barriers had been 0.6 to 1.2 eV off in separate checks of changing the contact, and on the other eleven it was 0.30 eV off, against 0.58 eV for predicting none, with barriers that were 0.16 eV too low on average, and nearly 0.4 eV on ZnS, ZnTe and CdTe. The difference between two contacts on one III–V crystal was worse than predicting none, and so was that between two nitrides or other such compounds on Si or Ge. On Ge, counting a later comparison, six of the seven contacts that were calculated under 0.35 eV measure 0.49 to 0.60. The ordered alloys, InAs, GaSb, AlSb, AlP, BP, BAs, BeTe, CdSe, the polar faces of CdS, compound contacts on any of these but Si and Ge, hole barriers, interface energies and the effect of changing the face are unchecked.", "properties": {"electron barrier": {"bar": "missed, with an error in a change of 0.42 eV, against a bar of 0.40 and 1.50 for predicting no change, once two partly finished cases are counted", "least_change_taken_as_resolved": "0.45 eV"}}, "failed": {"a barrier's change between two contacts on one III–V crystal": "an error in a change of 0.22 eV, against a bar of 0.40 and 0.17 for predicting no change", "a barrier's change between two nitrides or other such compounds on Si or Ge": "an error in a change of 0.36 eV, against a bar of 0.40 and 0.26 for predicting no change"}}, "notes": ["every interface is clean and at 0 K; the search lets the outer 3 to 4 Å of each crystal mix, which for a reactive metal can take up most or all of the contact, as that may be only 11 Å thick", "the search is short and can miss the lowest arrangement, and the barriers have no image lowering or band bending", "the k-mesh is shifted to leave out the zone's centre, so states at a band's very edge aren't sampled; a negative barrier means that the Fermi level lies in the band, and its size is rough", "VASP supplied the band edges' small steps from the k-mesh to the true extrema, and the spin–orbit shift"], "caution": "Some of these results are doubtful; see the notes after them.", "electron_barrier_eV": 0.43, "hole_barrier_eV": 0.1, "hse06_band_gap_eV": 0.54, "interface_energy_J_per_m2": 0.53, "interface_energy_with_no_reservoir_J_per_m2": 0.58, "values_are": "means over the cells", "cells_without_a_result": 0, "barrier_standard_error_eV": 0.09, "barrier_standard_error_is": "from the difference between a cell's two interfaces", "chemical_potentials_against_the_elements_eV": {"Ga": -0.23, "Sb": -0.23, "Nb": 0.0}, "cells": [{"contact_face": "(100)", "contact_strains_percent": [3.8, 3.8], "area_angstrom2": 94.0, "formula": "Ga42Nb65Sb47", "electron_barrier_eV": 0.53, "hole_barrier_eV": 0.0, "interface_energy_J_per_m2": 0.31, "rough_electron_barriers_at_the_semiconductors_upper_and_lower_faces_from_the_field_in_its_middle_eV": [0.33, 0.73], "k_mesh": [4, 4, 1], "largest_force_eV_per_angstrom": 0.052, "relaxation_settled": true, "thickest_mixed_layer_angstrom": 1.6, "contact_atoms": 65, "contact_atoms_over_3.6_angstrom_from_the_semiconductors": 32, "structure_from_the_learned_potential": {"lattice_angstrom": [[4.336, 8.672, 0.0], [-8.672, 4.336, 0.0], [1.009, -2.821, 39.574]], "species": ["Nb", "Nb", "Nb", "Nb", "Nb", "Nb", "Nb", "Nb", "Nb", "Nb", "Nb", "Nb", "Nb", "Nb", "Nb", "Nb", "Nb", "Nb", "Nb", "Nb", "Nb", "Nb", "Nb", "Nb", "Ga", "Ga", "Ga", "Sb", "Sb", "Sb", "Sb", "Sb", "Nb", "Sb", "Ga", "Ga", "Sb", "Sb", "Sb", "Sb", "Sb", "Ga", "Ga", "Ga", "Ga", "Ga", "Sb", "Sb", "Sb", "Sb", "Sb", "Ga", "Ga", "Ga", "Ga", "Ga", "Sb", "Sb", "Sb", "Sb", "Sb", "Ga", "Ga", "Ga", "Ga", "Ga", "Sb", "Sb", "Sb", "Sb", "Sb", "Ga", "Ga", "Ga", "Ga", "Ga", "Sb", "Sb", "Sb", "Sb", "Sb", "Ga", "Ga", "Ga", "Ga", "Ga", "Sb", "Sb", "Sb", "Sb", "Sb", "Ga", "Ga", "Ga", "Ga", "Ga", "Sb", "Sb", "Sb", "Sb", "Sb", "Ga", "Ga", "Ga", "Sb", "Ga", "Sb", "Sb", "Sb", "Sb", "Sb", "Ga", "Ga", "Ga", "Nb", "Nb", "Nb", "Nb", "Nb", "Nb", "Nb", "Nb", "Nb", "Nb", "Nb", "Nb", "Nb", "Nb", "Nb", "Nb", "Nb", "Nb", "Nb", "Nb", "Nb", "Nb", "Nb", "Nb", "Nb", "Nb", "Nb", "Nb", "Nb", "Nb", "Nb", "Nb", "Nb", "Nb", "Nb", "Nb", "Nb", "Nb", "Nb", "Nb"], "cartesian_positions_angstrom": [[-5.103, 6.536, -18.129], [-0.773, 4.368, -18.113], [0.305, 1.109, -18.121], [-4.034, 3.246, -18.084], [2.48, 5.463, -18.069], [-1.851, 7.631, -18.049], [1.376, 8.702, -18.052], [-2.94, 10.851, -18.041], [-2.898, 5.423, -16.53], [-6.164, 4.314, -16.531], [-1.848, 2.182, -16.512], [1.44, 3.281, -16.514], [3.594, 7.672, -16.474], [0.304, 6.582, -16.461], [-3.981, 8.709, -16.458], [-0.786, 9.762, -16.374], [-4.998, 6.463, -15.06], [-0.671, 4.371, -15.027], [0.425, 1.193, -15.015], [2.517, 5.571, -14.962], [-3.993, 3.225, -14.918], [1.394, 8.698, -14.829], [-1.865, 7.588, -14.816], [-2.985, 10.849, -14.762], [-2.856, 5.33, -13.716], [3.653, 7.885, -13.682], [1.6, 3.366, -13.68], [-6.123, 4.407, -13.5], [-1.732, 2.273, -13.455], [-0.788, 9.783, -13.294], [-4.182, 8.548, -13.31], [0.271, 6.45, -13.264], [2.785, 6.14, -12.094], [-7.462, 6.683, -11.151], [-3.358, 10.776, -11.138], [-1.509, 2.187, -10.76], [-2.174, 8.498, -10.14], [-2.135, 4.653, -10.115], [2.267, 8.361, -10.105], [-6.502, 4.255, -9.929], [2.199, 4.598, -9.764], [-0.012, 8.676, -8.602], [-4.186, 4.324, -8.481], [-4.181, 8.586, -8.417], [4.303, 8.618, -8.385], [-0.117, 4.479, -8.38], [0.015, 10.812, -6.96], [-4.338, 6.454, -6.875], [-4.327, 10.78, -6.873], [-0.009, 2.202, -6.925], [-0.006, 6.617, -6.862], [2.168, 6.504, -5.366], [-2.168, 2.168, -5.366], [-2.168, 6.504, -5.366], [-2.168, 10.84, -5.366], [-6.504, 6.504, -5.366], [2.168, 8.672, -3.833], [-2.168, 4.336, -3.833], [-2.168, 8.672, -3.833], [-6.504, 4.336, -3.833], [-6.504, 8.672, -3.833], [-4.336, 8.672, -2.3], [0.0, 0.0, -2.3], [0.0, 4.336, -2.3], [0.0, 8.672, -2.3], [-4.336, 4.336, -2.3], [-4.336, 10.84, -0.766], [0.0, 2.168, -0.766], [0.0, 6.504, -0.766], [0.0, 10.84, -0.766], [-4.336, 6.504, -0.766], [-2.168, 6.504, 0.766], [-2.168, 10.84, 0.766], [-6.504, 6.504, 0.766], [2.168, 6.504, 0.766], [-2.168, 2.168, 0.766], [-2.168, 8.672, 2.3], [-6.504, 4.336, 2.3], [-6.504, 8.672, 2.3], [2.168, 8.672, 2.3], [-2.168, 4.336, 2.3], [0.0, 4.336, 3.833], [0.0, 8.672, 3.833], [-4.336, 4.336, 3.833], [-4.336, 8.672, 3.833], [0.0, 0.0, 3.833], [0.0, 6.504, 5.366], [0.0, 10.84, 5.366], [-4.336, 6.504, 5.366], [-4.336, 10.84, 5.366], [0.0, 2.168, 5.366], [-6.522, 6.557, 6.908], [2.2, 6.43, 6.9], [-2.17, 2.149, 6.902], [-2.186, 6.534, 6.885], [-2.16, 10.786, 6.937], [-2.106, 4.363, 8.377], [2.21, 8.61, 8.407], [-6.511, 4.372, 8.416], [2.111, 4.332, 8.543], [-2.247, 8.631, 8.536], [0.02, 7.69, 9.671], [-0.055, 5.163, 9.924], [-4.307, 12.863, 10.003], [-4.31, 5.167, 10.15], [-4.451, 8.356, 10.245], [-3.03, 11.246, 11.861], [0.198, 1.722, 11.928], [1.168, 9.194, 11.972], [2.265, 5.911, 12.014], [-1.949, 7.823, 12.094], [-0.975, 4.72, 12.231], [-5.296, 6.835, 12.307], [-4.133, 3.62, 12.314], [-4.184, 9.058, 13.247], [3.426, 8.081, 13.361], [-0.984, 10.156, 13.51], [-6.376, 4.727, 13.515], [1.269, 3.733, 13.545], [-1.998, 2.571, 13.557], [-3.098, 5.782, 13.604], [0.196, 6.936, 13.638], [-3.132, 11.258, 14.987], [0.168, 1.5, 15.036], [2.378, 5.878, 15.056], [-0.905, 4.758, 15.083], [-5.271, 6.952, 15.071], [1.244, 9.105, 15.08], [-2.038, 8.013, 15.091], [-4.208, 3.661, 15.1], [-4.18, 9.12, 16.617], [3.428, 8.017, 16.626], [-0.944, 10.19, 16.666], [-6.363, 4.767, 16.667], [1.259, 3.693, 16.68], [-2.0, 2.59, 16.678], [0.178, 6.947, 16.715], [-3.093, 5.864, 16.701], [-4.162, 3.699, 18.294], [1.267, 9.109, 18.298], [0.178, 1.522, 18.282], [-3.084, 11.277, 18.262], [-1.992, 8.041, 18.303], [-0.893, 4.787, 18.315], [2.359, 5.864, 18.291], [-5.241, 6.963, 18.292], [-6.302, 4.794, 19.847], [-0.883, 10.197, 19.854], [-1.958, 2.623, 19.852], [3.452, 8.028, 19.854], [-4.134, 9.121, 19.863], [-3.038, 5.891, 19.879], [0.21, 6.953, 19.903], [1.297, 3.716, 19.873]]}, "structure_relaxed_in_r2scan": {"lattice_angstrom": [[4.336, 8.672, 0.0], [-8.672, 4.336, 0.0], [0.902, -2.812, 39.557]], "species": ["Nb", "Nb", "Nb", "Nb", "Nb", "Nb", "Nb", "Nb", "Nb", "Nb", "Nb", "Nb", "Nb", "Nb", "Nb", "Nb", "Nb", "Nb", "Nb", "Nb", "Nb", "Nb", "Nb", "Nb", "Ga", "Ga", "Ga", "Sb", "Sb", "Sb", "Sb", "Sb", "Nb", "Sb", "Ga", "Ga", "Sb", "Sb", "Sb", "Sb", "Sb", "Ga", "Ga", "Ga", "Ga", "Ga", "Sb", "Sb", "Sb", "Sb", "Sb", "Ga", "Ga", "Ga", "Ga", "Ga", "Sb", "Sb", "Sb", "Sb", "Sb", "Ga", "Ga", "Ga", "Ga", "Ga", "Sb", "Sb", "Sb", "Sb", "Sb", "Ga", "Ga", "Ga", "Ga", "Ga", "Sb", "Sb", "Sb", "Sb", "Sb", "Ga", "Ga", "Ga", "Ga", "Ga", "Sb", "Sb", "Sb", "Sb", "Sb", "Ga", "Ga", "Ga", "Ga", "Ga", "Sb", "Sb", "Sb", "Sb", "Sb", "Ga", "Ga", "Ga", "Sb", "Ga", "Sb", "Sb", "Sb", "Sb", "Sb", "Ga", "Ga", "Ga", "Nb", "Nb", "Nb", "Nb", "Nb", "Nb", "Nb", "Nb", "Nb", "Nb", "Nb", "Nb", "Nb", "Nb", "Nb", "Nb", "Nb", "Nb", "Nb", "Nb", "Nb", "Nb", "Nb", "Nb", "Nb", "Nb", "Nb", "Nb", "Nb", "Nb", "Nb", "Nb", "Nb", "Nb", "Nb", "Nb", "Nb", "Nb", "Nb", "Nb"], "cartesian_positions_angstrom": [[-5.035, 6.504, -18.119], [-0.704, 4.331, -18.089], [0.37, 1.073, -18.117], [-3.95, 3.218, -18.102], [2.535, 5.412, -18.055], [-1.796, 7.586, -18.056], [1.45, 8.647, -18.066], [-2.886, 10.788, -18.069], [-2.868, 5.406, -16.527], [-6.102, 4.286, -16.561], [-1.788, 2.15, -16.524], [1.482, 3.247, -16.514], [3.655, 7.598, -16.507], [0.365, 6.522, -16.47], [-3.949, 8.667, -16.471], [-0.717, 9.732, -16.438], [-4.991, 6.468, -15.054], [-0.643, 4.318, -15.031], [0.46, 1.142, -15.07], [2.549, 5.499, -14.985], [-3.937, 3.205, -14.979], [1.466, 8.641, -14.913], [-1.816, 7.579, -14.878], [-2.884, 10.812, -14.893], [-2.816, 5.319, -13.71], [3.735, 7.815, -13.645], [1.595, 3.31, -13.579], [-6.09, 4.37, -13.529], [-1.691, 2.18, -13.486], [-0.714, 9.739, -13.336], [-4.099, 8.575, -13.346], [0.304, 6.44, -13.321], [2.767, 6.064, -12.074], [-7.462, 6.722, -11.065], [-3.448, 10.776, -11.04], [-1.527, 2.175, -10.797], [-2.195, 8.504, -10.127], [-2.171, 4.658, -10.181], [2.253, 8.34, -10.129], [-6.512, 4.267, -9.954], [2.195, 4.62, -9.692], [-0.012, 8.687, -8.6], [-4.191, 4.328, -8.488], [-4.164, 8.592, -8.36], [4.283, 8.636, -8.392], [-0.17, 4.493, -8.38], [0.016, 10.82, -6.957], [-4.338, 6.441, -6.868], [-4.326, 10.804, -6.866], [-0.018, 2.213, -6.928], [-0.015, 6.629, -6.864], [2.168, 6.504, -5.366], [-2.168, 2.168, -5.366], [-2.168, 6.504, -5.366], [-2.168, 10.84, -5.366], [-6.504, 6.504, -5.366], [2.168, 8.672, -3.833], [-2.168, 4.336, -3.833], [-2.168, 8.672, -3.833], [-6.504, 4.336, -3.833], [-6.504, 8.672, -3.833], [-4.336, 8.672, -2.3], [0.0, 0.0, -2.3], [0.0, 4.336, -2.3], [0.0, 8.672, -2.3], [-4.336, 4.336, -2.3], [-4.336, 10.84, -0.766], [0.0, 2.168, -0.766], [0.0, 6.504, -0.766], [0.0, 10.84, -0.766], [-4.336, 6.504, -0.766], [-2.168, 6.504, 0.766], [-2.168, 10.84, 0.766], [-6.504, 6.504, 0.766], [2.168, 6.504, 0.766], [-2.168, 2.168, 0.766], [-2.168, 8.672, 2.3], [-6.504, 4.336, 2.3], [-6.504, 8.672, 2.3], [2.168, 8.672, 2.3], [-2.168, 4.336, 2.3], [0.0, 4.336, 3.833], [0.0, 8.672, 3.833], [-4.336, 4.336, 3.833], [-4.336, 8.672, 3.833], [0.0, 0.0, 3.833], [0.0, 6.504, 5.366], [0.0, 10.84, 5.366], [-4.336, 6.504, 5.366], [-4.336, 10.84, 5.366], [0.0, 2.168, 5.366], [-6.525, 6.62, 6.902], [2.207, 6.423, 6.9], [-2.165, 2.125, 6.896], [-2.188, 6.579, 6.88], [-2.166, 10.752, 6.919], [-2.06, 4.37, 8.318], [2.243, 8.598, 8.411], [-6.501, 4.376, 8.328], [2.079, 4.356, 8.591], [-2.216, 8.654, 8.58], [0.065, 7.763, 9.769], [-0.105, 5.222, 9.976], [-4.236, 12.905, 9.974], [-4.291, 5.042, 10.01], [-4.452, 8.293, 10.247], [-3.064, 11.242, 11.914], [0.223, 1.705, 11.969], [1.15, 9.195, 12.002], [2.277, 5.873, 12.045], [-2.0, 7.785, 12.128], [-0.997, 4.707, 12.232], [-5.318, 6.832, 12.27], [-4.162, 3.601, 12.247], [-4.201, 9.047, 13.375], [3.387, 8.065, 13.452], [-1.009, 10.132, 13.565], [-6.377, 4.718, 13.584], [1.251, 3.721, 13.637], [-2.021, 2.572, 13.585], [-3.126, 5.747, 13.652], [0.175, 6.913, 13.667], [-3.139, 11.242, 15.029], [0.154, 1.501, 15.058], [2.342, 5.856, 15.087], [-0.926, 4.744, 15.118], [-5.271, 6.933, 15.082], [1.219, 9.082, 15.08], [-2.043, 7.987, 15.125], [-4.21, 3.639, 15.093], [-4.187, 9.094, 16.654], [3.414, 8.014, 16.628], [-0.941, 10.181, 16.679], [-6.358, 4.749, 16.642], [1.242, 3.668, 16.691], [-2.01, 2.578, 16.67], [0.161, 6.923, 16.712], [-3.107, 5.825, 16.678], [-4.17, 3.674, 18.3], [1.26, 9.083, 18.297], [0.161, 1.504, 18.288], [-3.101, 11.248, 18.254], [-2.013, 8.016, 18.294], [-0.908, 4.756, 18.34], [2.34, 5.838, 18.292], [-5.255, 6.934, 18.288], [-6.33, 4.756, 19.805], [-0.918, 10.169, 19.817], [-1.985, 2.589, 19.845], [3.432, 8.002, 19.826], [-4.16, 9.09, 19.858], [-3.084, 5.852, 19.859], [0.186, 6.927, 19.874], [1.27, 3.669, 19.848]]}}, {"contact_face": "(110)", "contact_strains_percent": [1.7, -4.1], "area_angstrom2": 112.8, "formula": "Ga54Nb91Sb48", "electron_barrier_eV": 0.34, "hole_barrier_eV": 0.2, "interface_energy_J_per_m2": 0.62, "rough_electron_barriers_at_the_semiconductors_upper_and_lower_faces_from_the_field_in_its_middle_eV": [0.61, 0.07], "depth_of_the_deepest_atom_whose_bonding_differs_from_the_bulks_angstrom": 4.6, "k_mesh": [4, 2, 1], "largest_force_eV_per_angstrom": 0.064, "relaxation_settled": true, "thickest_mixed_layer_angstrom": 2.7, "contact_atoms": 91, "contact_atoms_over_3.6_angstrom_from_the_semiconductors": 52, "structure_from_the_learned_potential": {"lattice_angstrom": [[-8.672, 0.0, 0.0], [-4.336, -13.008, 0.0], [-2.956, 1.409, 39.193]], "species": ["Nb", "Nb", "Nb", "Nb", "Nb", "Nb", "Nb", "Nb", "Nb", "Nb", "Nb", "Nb", "Nb", "Nb", "Nb", "Nb", "Nb", "Nb", "Nb", "Nb", "Nb", "Nb", "Nb", "Nb", "Nb", "Nb", "Nb", "Nb", "Nb", "Nb", "Ga", "Ga", "Ga", "Ga", "Sb", "Sb", "Ga", "Sb", "Sb", "Sb", "Sb", "Nb", "Nb", "Ga", "Ga", "Ga", "Ga", "Ga", "Ga", "Sb", "Sb", "Sb", "Sb", "Sb", "Sb", "Ga", "Ga", "Ga", "Ga", "Ga", "Ga", "Sb", "Sb", "Sb", "Sb", "Sb", "Sb", "Ga", "Ga", "Ga", "Ga", "Ga", "Ga", "Sb", "Sb", "Sb", "Sb", "Sb", "Sb", "Ga", "Ga", "Ga", "Ga", "Ga", "Ga", "Sb", "Sb", "Sb", "Sb", "Sb", "Sb", "Ga", "Ga", "Ga", "Ga", "Ga", "Ga", "Sb", "Sb", "Sb", "Sb", "Sb", "Sb", "Ga", "Ga", "Ga", "Ga", "Ga", "Ga", "Sb", "Sb", "Sb", "Sb", "Sb", "Sb", "Ga", "Ga", "Ga", "Ga", "Ga", "Ga", "Sb", "Sb", "Sb", "Nb", "Sb", "Sb", "Ga", "Ga", "Ga", "Ga", "Sb", "Ga", "Nb", "Nb", "Nb", "Nb", "Nb", "Nb", "Nb", "Nb", "Nb", "Nb", "Nb", "Nb", "Nb", "Ga", "Ga", "Nb", "Nb", "Nb", "Nb", "Nb", "Nb", "Nb", "Nb", "Nb", "Nb", "Nb", "Nb", "Nb", "Nb", "Nb", "Nb", "Nb", "Nb", "Nb", "Nb", "Nb", "Nb", "Nb", "Nb", "Nb", "Nb", "Nb", "Nb", "Nb", "Nb", "Nb", "Nb", "Nb", "Nb", "Nb", "Nb", "Nb", "Nb", "Nb", "Nb", "Nb", "Nb", "Nb", "Nb", "Nb"], "cartesian_positions_angstrom": [[-8.155, -3.958, -15.321], [-5.246, -3.932, -15.306], [-2.382, -3.956, -15.303], [-7.284, -6.591, -15.191], [-0.343, -1.31, -15.258], [-10.171, -6.556, -15.177], [-3.265, -1.311, -15.247], [-4.372, -6.578, -15.199], [-9.324, -9.156, -15.079], [-3.533, -9.17, -15.097], [-6.145, -1.288, -15.18], [-5.579, -11.748, -15.121], [-6.427, -9.176, -15.063], [-8.497, -11.73, -15.09], [-11.357, -11.75, -15.051], [-1.339, -2.654, -13.042], [-6.194, -5.267, -13.004], [-8.285, -7.819, -12.734], [-7.136, -2.682, -12.982], [-4.25, -2.59, -12.916], [-9.135, -5.211, -12.83], [-4.588, -10.582, -12.744], [-6.65, -13.089, -12.809], [-2.541, -7.767, -12.727], [-3.366, -5.212, -12.818], [-10.33, -10.376, -12.621], [-5.385, -7.874, -12.664], [-7.473, -10.425, -12.615], [-12.362, -13.146, -12.672], [-9.498, -12.988, -12.621], [-4.93, -4.125, -10.841], [-3.683, -9.155, -10.729], [-9.791, -8.623, -10.518], [-8.661, -3.254, -10.75], [-7.276, -6.128, -10.545], [-2.592, -2.07, -10.576], [-6.559, -8.923, -10.376], [-5.929, -11.889, -10.38], [-1.902, -5.916, -10.372], [-6.212, -1.782, -10.464], [-11.167, -11.767, -10.266], [-4.557, -6.669, -10.124], [-8.505, -10.883, -9.914], [-4.188, -0.382, -8.963], [-12.98, -12.923, -8.454], [-8.818, -4.4, -8.562], [-4.235, -4.379, -8.453], [-4.552, -8.788, -8.405], [-8.449, -8.72, -8.327], [-8.651, -6.507, -6.915], [-8.678, -2.188, -6.955], [-4.357, -6.553, -6.938], [-4.318, -2.204, -6.941], [-8.656, -11.004, -6.948], [-4.356, -10.831, -6.828], [-6.504, -10.84, -5.366], [-6.504, -6.504, -5.366], [-10.84, -10.84, -5.366], [-2.168, -6.504, -5.366], [-2.168, -2.168, -5.366], [-6.504, -2.168, -5.366], [-6.504, -8.672, -3.833], [-6.504, -4.336, -3.833], [-10.84, -8.672, -3.833], [-2.168, -4.336, -3.833], [-2.168, 0.0, -3.833], [-6.504, 0.0, -3.833], [0.0, 0.0, -2.3], [-4.336, -8.672, -2.3], [-4.336, 0.0, -2.3], [-8.672, -8.672, -2.3], [-8.672, -4.336, -2.3], [-4.336, -4.336, -2.3], [-4.336, -10.84, -0.766], [-4.336, -6.504, -0.766], [-8.672, -10.84, -0.766], [-8.672, -6.504, -0.766], [-8.672, -2.168, -0.766], [-4.336, -2.168, -0.766], [-6.504, -2.168, 0.766], [-10.84, -10.84, 0.766], [-2.168, -2.168, 0.766], [-6.504, -10.84, 0.766], [-6.504, -6.504, 0.766], [-2.168, -6.504, 0.766], [-6.504, 0.0, 2.3], [-10.84, -8.672, 2.3], [-2.168, 0.0, 2.3], [-6.504, -8.672, 2.3], [-6.504, -4.336, 2.3], [-2.168, -4.336, 2.3], [-4.336, -4.336, 3.833], [-4.336, 0.0, 3.833], [-8.672, -4.336, 3.833], [0.0, 0.0, 3.833], [-4.336, -8.672, 3.833], [-8.672, -8.672, 3.833], [-4.336, -2.168, 5.366], [-8.672, -10.84, 5.366], [-8.672, -2.168, 5.366], [-4.336, -10.84, 5.366], [-4.336, -6.504, 5.366], [-8.672, -6.504, 5.366], [-2.152, -6.567, 6.851], [-2.168, -2.15, 6.934], [-6.506, -6.448, 6.874], [-6.516, -2.18, 6.956], [-10.843, -10.875, 6.948], [-6.51, -10.795, 6.904], [-2.123, -4.424, 8.368], [-6.467, -8.593, 8.403], [-10.752, -8.674, 8.46], [-6.546, -12.934, 8.475], [-6.49, -4.365, 8.517], [-11.02, -13.026, 8.537], [-4.265, -5.353, 9.728], [-8.574, -7.959, 9.882], [-8.697, -5.053, 9.87], [-4.27, -8.011, 9.895], [-4.434, -0.138, 9.919], [-4.529, -12.791, 10.27], [-4.374, -10.314, 11.551], [-6.955, -1.913, 11.916], [-9.599, -11.395, 11.987], [-8.638, -6.51, 12.102], [-3.496, -4.058, 12.082], [-5.937, -6.203, 12.142], [-4.128, -1.301, 12.09], [-6.788, -11.408, 12.262], [-7.603, -8.906, 12.368], [-9.126, -3.904, 12.32], [-2.514, -7.599, 12.36], [-1.13, -0.934, 12.343], [-11.408, -10.305, 14.147], [-6.197, 0.003, 14.212], [-2.41, -2.538, 14.235], [-5.333, -2.566, 14.293], [-5.579, -10.217, 14.37], [-10.378, -5.243, 14.366], [-7.577, -12.929, 14.305], [-4.547, -5.21, 14.422], [-7.462, -5.112, 14.429], [-8.249, -2.464, 14.42], [-8.484, -10.372, 14.455], [-6.531, -7.666, 14.562], [-9.422, -7.817, 14.551], [-4.695, -12.82, 14.666], [-3.667, -7.784, 14.816], [-4.327, -1.238, 16.653], [-9.527, -11.661, 16.686], [-3.476, -3.821, 16.721], [-6.588, -11.659, 16.723], [-10.441, -9.054, 16.786], [-7.223, -1.19, 16.698], [-6.383, -3.821, 16.753], [-9.284, -3.822, 16.759], [-12.352, -11.564, 16.775], [-1.464, -1.262, 16.768], [-5.49, -6.437, 16.858], [-8.402, -6.429, 16.861], [-7.52, -9.062, 16.865], [-4.668, -9.104, 16.881], [-2.585, -6.394, 16.903], [-6.502, -7.747, 19.253], [-3.61, -7.744, 19.25], [-4.491, -5.141, 19.188], [-5.348, -2.528, 19.12], [-9.396, -7.748, 19.251], [-10.244, -5.119, 19.24], [-2.476, -2.543, 19.151], [-7.648, -12.947, 19.114], [-7.374, -5.128, 19.203], [-8.233, -2.512, 19.136], [-4.756, -12.938, 19.16], [-5.645, -10.375, 19.239], [-10.542, -12.934, 19.106], [-11.396, -10.324, 19.214], [-8.524, -10.356, 19.204], [-5.484, -6.456, 21.649], [-2.589, -6.46, 21.659], [-3.462, -3.845, 21.558], [-4.33, -1.222, 21.515], [-8.368, -6.463, 21.648], [-9.232, -3.852, 21.562], [-1.435, -1.225, 21.531], [-6.642, -11.634, 21.611], [-6.343, -3.84, 21.558], [-7.222, -1.216, 21.54], [-12.437, -11.623, 21.624], [-4.624, -9.041, 21.681], [-9.537, -11.626, 21.593], [-10.41, -9.046, 21.668], [-7.515, -9.048, 21.673]]}, "structure_relaxed_in_r2scan": {"lattice_angstrom": [[-8.672, 0.0, 0.0], [-4.336, -13.008, 0.0], [-2.945, 1.441, 39.117]], "species": ["Nb", "Nb", "Nb", "Nb", "Nb", "Nb", "Nb", "Nb", "Nb", "Nb", "Nb", "Nb", "Nb", "Nb", "Nb", "Nb", "Nb", "Nb", "Nb", "Nb", "Nb", "Nb", "Nb", "Nb", "Nb", "Nb", "Nb", "Nb", "Nb", "Nb", "Ga", "Ga", "Ga", "Ga", "Sb", "Sb", "Ga", "Sb", "Sb", "Sb", "Sb", "Nb", "Nb", "Ga", "Ga", "Ga", "Ga", "Ga", "Ga", "Sb", "Sb", "Sb", "Sb", "Sb", "Sb", "Ga", "Ga", "Ga", "Ga", "Ga", "Ga", "Sb", "Sb", "Sb", "Sb", "Sb", "Sb", "Ga", "Ga", "Ga", "Ga", "Ga", "Ga", "Sb", "Sb", "Sb", "Sb", "Sb", "Sb", "Ga", "Ga", "Ga", "Ga", "Ga", "Ga", "Sb", "Sb", "Sb", "Sb", "Sb", "Sb", "Ga", "Ga", "Ga", "Ga", "Ga", "Ga", "Sb", "Sb", "Sb", "Sb", "Sb", "Sb", "Ga", "Ga", "Ga", "Ga", "Ga", "Ga", "Sb", "Sb", "Sb", "Sb", "Sb", "Sb", "Ga", "Ga", "Ga", "Ga", "Ga", "Ga", "Sb", "Sb", "Sb", "Nb", "Sb", "Sb", "Ga", "Ga", "Ga", "Ga", "Sb", "Ga", "Nb", "Nb", "Nb", "Nb", "Nb", "Nb", "Nb", "Nb", "Nb", "Nb", "Nb", "Nb", "Nb", "Ga", "Ga", "Nb", "Nb", "Nb", "Nb", "Nb", "Nb", "Nb", "Nb", "Nb", "Nb", "Nb", "Nb", "Nb", "Nb", "Nb", "Nb", "Nb", "Nb", "Nb", "Nb", "Nb", "Nb", "Nb", "Nb", "Nb", "Nb", "Nb", "Nb", "Nb", "Nb", "Nb", "Nb", "Nb", "Nb", "Nb", "Nb", "Nb", "Nb", "Nb", "Nb", "Nb", "Nb", "Nb", "Nb", "Nb"], "cartesian_positions_angstrom": [[-8.149, -3.994, -15.277], [-5.232, -3.952, -15.262], [-2.374, -3.979, -15.264], [-7.276, -6.6, -15.189], [-0.358, -1.348, -15.227], [-10.157, -6.599, -15.162], [-3.257, -1.328, -15.223], [-4.368, -6.603, -15.178], [-9.307, -9.178, -15.098], [-3.518, -9.197, -15.079], [-6.127, -1.333, -15.2], [-5.562, -11.759, -15.104], [-6.411, -9.173, -15.06], [-8.48, -11.752, -15.088], [-11.35, -11.779, -15.063], [-1.312, -2.726, -12.981], [-6.191, -5.255, -12.934], [-8.26, -7.905, -12.775], [-7.137, -2.722, -12.971], [-4.252, -2.577, -12.861], [-9.102, -5.281, -12.8], [-4.568, -10.587, -12.694], [-6.632, -13.141, -12.826], [-2.511, -7.781, -12.729], [-3.353, -5.227, -12.813], [-10.291, -10.384, -12.622], [-5.404, -7.878, -12.664], [-7.433, -10.467, -12.626], [-12.349, -13.171, -12.688], [-9.493, -13.004, -12.651], [-4.837, -4.118, -10.781], [-3.648, -9.146, -10.711], [-9.802, -8.548, -10.499], [-8.596, -3.334, -10.715], [-7.279, -6.223, -10.563], [-2.515, -2.06, -10.526], [-6.55, -8.97, -10.384], [-5.987, -11.94, -10.393], [-1.948, -5.888, -10.353], [-6.216, -1.808, -10.484], [-11.214, -11.762, -10.3], [-4.588, -6.709, -10.134], [-8.568, -10.861, -9.977], [-4.227, -0.342, -8.999], [-13.01, -12.913, -8.472], [-8.717, -4.374, -8.51], [-4.382, -4.384, -8.375], [-4.648, -8.785, -8.424], [-8.454, -8.751, -8.332], [-8.649, -6.532, -6.921], [-8.681, -2.154, -6.928], [-4.354, -6.569, -6.922], [-4.328, -2.147, -6.943], [-8.663, -11.028, -6.948], [-4.355, -10.826, -6.841], [-6.504, -10.84, -5.366], [-6.504, -6.504, -5.366], [-10.84, -10.84, -5.366], [-2.168, -6.504, -5.366], [-2.168, -2.168, -5.366], [-6.504, -2.168, -5.366], [-6.504, -8.672, -3.833], [-6.504, -4.336, -3.833], [-10.84, -8.672, -3.833], [-2.168, -4.336, -3.833], [-2.168, 0.0, -3.833], [-6.504, 0.0, -3.833], [0.0, 0.0, -2.3], [-4.336, -8.672, -2.3], [-4.336, 0.0, -2.3], [-8.672, -8.672, -2.3], [-8.672, -4.336, -2.3], [-4.336, -4.336, -2.3], [-4.336, -10.84, -0.766], [-4.336, -6.504, -0.766], [-8.672, -10.84, -0.766], [-8.672, -6.504, -0.766], [-8.672, -2.168, -0.766], [-4.336, -2.168, -0.766], [-6.504, -2.168, 0.766], [-10.84, -10.84, 0.766], [-2.168, -2.168, 0.766], [-6.504, -10.84, 0.766], [-6.504, -6.504, 0.766], [-2.168, -6.504, 0.766], [-6.504, 0.0, 2.3], [-10.84, -8.672, 2.3], [-2.168, 0.0, 2.3], [-6.504, -8.672, 2.3], [-6.504, -4.336, 2.3], [-2.168, -4.336, 2.3], [-4.336, -4.336, 3.833], [-4.336, 0.0, 3.833], [-8.672, -4.336, 3.833], [0.0, 0.0, 3.833], [-4.336, -8.672, 3.833], [-8.672, -8.672, 3.833], [-4.336, -2.168, 5.366], [-8.672, -10.84, 5.366], [-8.672, -2.168, 5.366], [-4.336, -10.84, 5.366], [-4.336, -6.504, 5.366], [-8.672, -6.504, 5.366], [-2.147, -6.542, 6.856], [-2.166, -2.125, 6.924], [-6.51, -6.44, 6.878], [-6.518, -2.161, 6.954], [-10.843, -10.862, 6.952], [-6.51, -10.799, 6.91], [-2.094, -4.378, 8.36], [-6.488, -8.592, 8.408], [-10.786, -8.658, 8.466], [-6.533, -12.936, 8.487], [-6.46, -4.342, 8.512], [-11.012, -13.015, 8.553], [-4.22, -5.354, 9.688], [-8.611, -7.96, 9.89], [-8.657, -4.996, 9.888], [-4.306, -7.993, 9.889], [-4.419, -0.241, 9.936], [-4.514, -12.799, 10.282], [-4.395, -10.319, 11.582], [-6.932, -1.977, 11.978], [-9.656, -11.341, 12.008], [-8.671, -6.481, 12.113], [-3.486, -4.038, 12.102], [-5.978, -6.195, 12.117], [-4.131, -1.293, 12.131], [-6.821, -11.404, 12.271], [-7.8, -8.946, 12.325], [-9.178, -3.832, 12.315], [-2.568, -7.537, 12.4], [-1.096, -0.942, 12.374], [-11.422, -10.339, 14.173], [-6.235, -0.06, 14.198], [-2.398, -2.545, 14.299], [-5.297, -2.629, 14.295], [-5.592, -10.246, 14.386], [-10.347, -5.236, 14.369], [-7.595, -12.944, 14.338], [-4.537, -5.272, 14.397], [-7.446, -5.154, 14.408], [-8.259, -2.478, 14.471], [-8.488, -10.402, 14.492], [-6.538, -7.711, 14.483], [-9.432, -7.843, 14.561], [-4.716, -12.834, 14.694], [-3.668, -7.841, 14.832], [-4.335, -1.26, 16.687], [-9.547, -11.68, 16.712], [-3.464, -3.84, 16.721], [-6.613, -11.685, 16.736], [-10.427, -9.064, 16.772], [-7.221, -1.218, 16.703], [-6.362, -3.859, 16.737], [-9.255, -3.841, 16.783], [-12.357, -11.58, 16.798], [-1.465, -1.281, 16.813], [-5.487, -6.47, 16.803], [-8.368, -6.449, 16.838], [-7.504, -9.084, 16.848], [-4.672, -9.142, 16.876], [-2.581, -6.399, 16.879], [-6.486, -7.767, 19.21], [-3.602, -7.754, 19.209], [-4.472, -5.154, 19.143], [-5.323, -2.547, 19.122], [-9.377, -7.744, 19.204], [-10.22, -5.117, 19.207], [-2.462, -2.554, 19.16], [-7.645, -12.954, 19.118], [-7.347, -5.14, 19.17], [-8.213, -2.519, 19.12], [-4.754, -12.947, 19.156], [-5.635, -10.393, 19.22], [-10.537, -12.944, 19.084], [-11.382, -10.326, 19.203], [-8.523, -10.36, 19.208], [-5.465, -6.465, 21.603], [-2.56, -6.467, 21.596], [-3.437, -3.849, 21.528], [-4.314, -1.23, 21.501], [-8.339, -6.465, 21.6], [-9.206, -3.842, 21.539], [-1.417, -1.222, 21.508], [-6.633, -11.627, 21.588], [-6.318, -3.844, 21.535], [-7.203, -1.215, 21.507], [-12.428, -11.615, 21.59], [-4.602, -9.03, 21.627], [-9.524, -11.618, 21.568], [-10.393, -9.039, 21.619], [-7.508, -9.028, 21.642]]}}, {"contact_face": "(110)", "contact_strains_percent": [3.8, -2.1], "area_angstrom2": 94.0, "formula": "Ga45Nb70Sb45", "electron_barrier_eV": 0.38, "hole_barrier_eV": 0.15, "interface_energy_J_per_m2": 0.58, "rough_electron_barriers_at_the_semiconductors_upper_and_lower_faces_from_the_field_in_its_middle_eV": [0.31, 0.46], "k_mesh": [4, 4, 1], "largest_force_eV_per_angstrom": 0.074, "relaxation_settled": true, "thickest_mixed_layer_angstrom": 0.3, "contact_atoms": 70, "contact_atoms_over_3.6_angstrom_from_the_semiconductors": 38, "structure_from_the_learned_potential": {"lattice_angstrom": [[4.336, 8.672, 0.0], [-8.672, 4.336, 0.0], [3.795, 0.127, 40.301]], "species": ["Nb", "Nb", "Nb", "Nb", "Nb", "Nb", "Nb", "Nb", "Nb", "Nb", "Nb", "Nb", "Nb", "Nb", "Sb", "Sb", "Nb", "Nb", "Nb", "Nb", "Nb", "Nb", "Sb", "Nb", "Sb", "Ga", "Sb", "Ga", "Ga", "Ga", "Ga", "Sb", "Sb", "Sb", "Sb", "Sb", "Ga", "Ga", "Ga", "Ga", "Ga", "Sb", "Sb", "Sb", "Sb", "Sb", "Ga", "Ga", "Ga", "Ga", "Ga", "Sb", "Sb", "Sb", "Sb", "Sb", "Ga", "Ga", "Ga", "Ga", "Ga", "Sb", "Sb", "Sb", "Sb", "Sb", "Ga", "Ga", "Ga", "Ga", "Ga", "Sb", "Sb", "Sb", "Sb", "Sb", "Ga", "Ga", "Ga", "Ga", "Ga", "Sb", "Sb", "Sb", "Sb", "Sb", "Ga", "Ga", "Ga", "Ga", "Ga", "Sb", "Sb", "Sb", "Sb", "Sb", "Ga", "Sb", "Ga", "Ga", "Ga", "Sb", "Nb", "Sb", "Sb", "Sb", "Ga", "Ga", "Ga", "Ga", "Ga", "Ga", "Nb", "Nb", "Nb", "Nb", "Nb", "Nb", "Nb", "Nb", "Nb", "Nb", "Nb", "Nb", "Nb", "Nb", "Nb", "Nb", "Nb", "Nb", "Nb", "Nb", "Nb", "Nb", "Nb", "Nb", "Nb", "Nb", "Nb", "Nb", "Nb", "Nb", "Nb", "Nb", "Nb", "Nb", "Nb", "Nb", "Nb", "Nb", "Nb", "Nb", "Nb", "Nb", "Nb", "Nb", "Nb", "Nb", "Nb", "Nb"], "cartesian_positions_angstrom": [[-6.145, 5.937, -16.61], [-3.235, 4.366, -16.596], [-0.738, 5.827, -16.482], [-1.211, 8.818, -16.477], [-0.105, 0.103, -16.46], [1.774, 7.274, -16.452], [-3.628, 7.333, -16.468], [2.125, 4.407, -16.394], [-0.4, 2.917, -16.399], [-5.857, 3.041, -16.373], [-4.05, 10.212, -16.366], [1.36, 10.164, -16.363], [-2.12, 6.536, -14.246], [-7.373, 6.382, -14.24], [-4.609, 5.141, -14.256], [0.303, 8.099, -14.143], [-1.899, 3.64, -14.148], [2.963, 6.496, -14.084], [-2.567, 9.411, -14.059], [-5.081, 8.05, -14.073], [-1.475, 0.837, -14.04], [-4.454, 2.289, -14.005], [-3.269, 12.156, -13.963], [0.569, 5.074, -13.945], [-0.176, 2.724, -12.085], [-1.165, 5.524, -11.876], [-3.263, 7.464, -11.875], [-2.972, 2.175, -11.687], [-1.454, 10.927, -11.649], [1.637, 6.119, -11.613], [-6.078, 6.709, -11.623], [2.106, 8.528, -10.326], [-6.376, 4.428, -10.16], [-2.191, 4.132, -9.845], [-2.164, 9.055, -9.827], [-6.483, 8.644, -9.786], [-4.343, 13.014, -8.7], [0.12, 8.585, -8.505], [-4.395, 4.413, -8.416], [-0.008, 4.208, -8.332], [-4.346, 8.816, -8.299], [0.004, 10.824, -6.951], [-4.325, 6.564, -6.88], [-4.34, 10.99, -6.889], [-0.004, 2.038, -6.9], [-0.003, 6.46, -6.907], [2.168, 6.504, -5.366], [-2.168, 2.168, -5.366], [-2.168, 6.504, -5.366], [-2.168, 10.84, -5.366], [-6.504, 6.504, -5.366], [2.168, 8.672, -3.833], [-2.168, 4.336, -3.833], [-2.168, 8.672, -3.833], [-6.504, 4.336, -3.833], [-6.504, 8.672, -3.833], [-4.336, 8.672, -2.3], [0.0, 0.0, -2.3], [0.0, 4.336, -2.3], [0.0, 8.672, -2.3], [-4.336, 4.336, -2.3], [-4.336, 10.84, -0.766], [0.0, 2.168, -0.766], [0.0, 6.504, -0.766], [0.0, 10.84, -0.766], [-4.336, 6.504, -0.766], [-2.168, 6.504, 0.766], [-2.168, 10.84, 0.766], [-6.504, 6.504, 0.766], [2.168, 6.504, 0.766], [-2.168, 2.168, 0.766], [-2.168, 8.672, 2.3], [-6.504, 4.336, 2.3], [-6.504, 8.672, 2.3], [2.168, 8.672, 2.3], [-2.168, 4.336, 2.3], [0.0, 4.336, 3.833], [0.0, 8.672, 3.833], [-4.336, 4.336, 3.833], [-4.336, 8.672, 3.833], [0.0, 0.0, 3.833], [0.0, 6.504, 5.366], [0.0, 10.84, 5.366], [-4.336, 6.504, 5.366], [-4.336, 10.84, 5.366], [0.0, 2.168, 5.366], [-6.498, 6.479, 6.877], [2.175, 6.517, 6.935], [-2.207, 2.134, 6.89], [-2.14, 6.509, 6.906], [-2.17, 10.957, 6.911], [-1.958, 8.753, 8.378], [-2.227, 4.291, 8.416], [2.182, 8.67, 8.498], [2.01, 4.271, 8.471], [-6.491, 4.44, 8.542], [-0.166, 3.421, 9.865], [-4.256, 8.204, 9.951], [0.001, 0.673, 10.008], [-4.311, 5.02, 9.995], [0.098, 8.487, 10.226], [1.53, 10.114, 12.042], [-3.754, 6.542, 12.148], [-1.024, 5.319, 12.106], [1.947, 6.716, 12.178], [-1.999, 11.066, 12.236], [-0.167, 2.54, 12.332], [-1.427, 8.199, 12.278], [-4.171, 12.771, 12.35], [-3.799, 3.883, 12.412], [-6.298, 6.196, 12.512], [-4.728, 9.082, 12.507], [-0.232, 10.357, 14.413], [2.663, 8.907, 14.429], [0.598, 4.538, 14.414], [-1.994, 3.125, 14.46], [0.19, 7.436, 14.466], [-2.753, 8.906, 14.526], [-2.371, 5.99, 14.534], [-7.848, 5.976, 14.659], [-5.231, 7.458, 14.675], [-5.039, 4.594, 14.629], [-3.17, 11.776, 14.734], [-5.595, 10.367, 14.691], [1.217, 9.634, 16.775], [-0.936, 5.284, 16.761], [-1.29, 8.179, 16.812], [-3.472, 3.83, 16.823], [-0.622, 2.414, 16.838], [-1.645, 11.046, 16.886], [1.548, 6.744, 16.83], [-6.75, 8.186, 16.896], [-3.819, 6.716, 16.901], [-6.368, 5.273, 16.962], [-4.604, 12.526, 16.948], [-4.173, 9.607, 16.962], [-3.12, 11.77, 19.232], [-5.294, 7.444, 19.227], [-7.837, 5.99, 19.221], [2.646, 8.906, 19.183], [-5.66, 10.348, 19.213], [0.485, 4.558, 19.161], [-2.035, 3.124, 19.155], [-0.211, 10.341, 19.178], [0.133, 7.457, 19.142], [-2.384, 6.003, 19.154], [-4.912, 4.542, 19.206], [-2.738, 8.889, 19.207], [-4.58, 12.495, 21.558], [-6.712, 8.131, 21.489], [-0.597, 2.373, 21.546], [1.196, 9.659, 21.519], [1.582, 6.733, 21.498], [-0.934, 5.272, 21.476], [-3.469, 3.846, 21.56], [-1.644, 11.046, 21.536], [-1.285, 8.178, 21.526], [-3.872, 6.728, 21.485], [-6.41, 5.253, 21.54], [-4.195, 9.607, 21.562]]}, "structure_relaxed_in_r2scan": {"lattice_angstrom": [[4.336, 8.672, 0.0], [-8.672, 4.336, 0.0], [3.82, 0.141, 40.165]], "species": ["Nb", "Nb", "Nb", "Nb", "Nb", "Nb", "Nb", "Nb", "Nb", "Nb", "Nb", "Nb", "Nb", "Nb", "Sb", "Sb", "Nb", "Nb", "Nb", "Nb", "Nb", "Nb", "Sb", "Nb", "Sb", "Ga", "Sb", "Ga", "Ga", "Ga", "Ga", "Sb", "Sb", "Sb", "Sb", "Sb", "Ga", "Ga", "Ga", "Ga", "Ga", "Sb", "Sb", "Sb", "Sb", "Sb", "Ga", "Ga", "Ga", "Ga", "Ga", "Sb", "Sb", "Sb", "Sb", "Sb", "Ga", "Ga", "Ga", "Ga", "Ga", "Sb", "Sb", "Sb", "Sb", "Sb", "Ga", "Ga", "Ga", "Ga", "Ga", "Sb", "Sb", "Sb", "Sb", "Sb", "Ga", "Ga", "Ga", "Ga", "Ga", "Sb", "Sb", "Sb", "Sb", "Sb", "Ga", "Ga", "Ga", "Ga", "Ga", "Sb", "Sb", "Sb", "Sb", "Sb", "Ga", "Sb", "Ga", "Ga", "Ga", "Sb", "Nb", "Sb", "Sb", "Sb", "Ga", "Ga", "Ga", "Ga", "Ga", "Ga", "Nb", "Nb", "Nb", "Nb", "Nb", "Nb", "Nb", "Nb", "Nb", "Nb", "Nb", "Nb", "Nb", "Nb", "Nb", "Nb", "Nb", "Nb", "Nb", "Nb", "Nb", "Nb", "Nb", "Nb", "Nb", "Nb", "Nb", "Nb", "Nb", "Nb", "Nb", "Nb", "Nb", "Nb", "Nb", "Nb", "Nb", "Nb", "Nb", "Nb", "Nb", "Nb", "Nb", "Nb", "Nb", "Nb", "Nb", "Nb"], "cartesian_positions_angstrom": [[-6.158, 5.959, -16.606], [-3.266, 4.365, -16.568], [-0.769, 5.824, -16.467], [-1.202, 8.79, -16.425], [-0.092, 0.115, -16.407], [1.75, 7.281, -16.398], [-3.641, 7.357, -16.469], [2.112, 4.444, -16.35], [-0.412, 2.922, -16.362], [-5.88, 3.032, -16.389], [-4.036, 10.24, -16.306], [1.353, 10.154, -16.324], [-2.086, 6.518, -14.267], [-7.344, 6.425, -14.235], [-4.6, 5.157, -14.211], [0.317, 8.11, -14.056], [-1.899, 3.646, -14.135], [2.944, 6.528, -14.02], [-2.574, 9.404, -14.028], [-5.102, 8.109, -14.032], [-1.48, 0.883, -14.0], [-4.466, 2.286, -14.014], [-3.26, 12.146, -13.958], [0.565, 5.092, -13.917], [-0.155, 2.73, -12.069], [-1.196, 5.508, -11.878], [-3.254, 7.471, -11.874], [-2.964, 2.137, -11.69], [-1.408, 10.982, -11.624], [1.614, 6.066, -11.582], [-6.034, 6.746, -11.593], [2.118, 8.506, -10.338], [-6.366, 4.466, -10.156], [-2.201, 4.109, -9.859], [-2.177, 9.109, -9.841], [-6.494, 8.626, -9.739], [-4.344, 13.021, -8.711], [0.106, 8.575, -8.532], [-4.392, 4.404, -8.403], [-0.029, 4.198, -8.31], [-4.334, 8.813, -8.28], [0.005, 10.814, -6.953], [-4.319, 6.557, -6.875], [-4.338, 10.998, -6.888], [-0.006, 2.03, -6.891], [-0.009, 6.462, -6.909], [2.168, 6.504, -5.366], [-2.168, 2.168, -5.366], [-2.168, 6.504, -5.366], [-2.168, 10.84, -5.366], [-6.504, 6.504, -5.366], [2.168, 8.672, -3.833], [-2.168, 4.336, -3.833], [-2.168, 8.672, -3.833], [-6.504, 4.336, -3.833], [-6.504, 8.672, -3.833], [-4.336, 8.672, -2.3], [0.0, 0.0, -2.3], [0.0, 4.336, -2.3], [0.0, 8.672, -2.3], [-4.336, 4.336, -2.3], [-4.336, 10.84, -0.766], [0.0, 2.168, -0.766], [0.0, 6.504, -0.766], [0.0, 10.84, -0.766], [-4.336, 6.504, -0.766], [-2.168, 6.504, 0.766], [-2.168, 10.84, 0.766], [-6.504, 6.504, 0.766], [2.168, 6.504, 0.766], [-2.168, 2.168, 0.766], [-2.168, 8.672, 2.3], [-6.504, 4.336, 2.3], [-6.504, 8.672, 2.3], [2.168, 8.672, 2.3], [-2.168, 4.336, 2.3], [0.0, 4.336, 3.833], [0.0, 8.672, 3.833], [-4.336, 4.336, 3.833], [-4.336, 8.672, 3.833], [0.0, 0.0, 3.833], [0.0, 6.504, 5.366], [0.0, 10.84, 5.366], [-4.336, 6.504, 5.366], [-4.336, 10.84, 5.366], [0.0, 2.168, 5.366], [-6.498, 6.474, 6.878], [2.175, 6.501, 6.938], [-2.207, 2.109, 6.905], [-2.14, 6.458, 6.896], [-2.167, 10.942, 6.898], [-1.97, 8.711, 8.335], [-2.177, 4.273, 8.446], [2.148, 8.634, 8.524], [2.032, 4.256, 8.485], [-6.457, 4.403, 8.515], [-0.115, 3.259, 9.84], [-4.234, 8.07, 9.937], [0.02, 0.599, 9.978], [-4.281, 4.952, 9.993], [0.021, 8.503, 10.235], [1.574, 10.166, 12.059], [-3.75, 6.461, 12.229], [-1.004, 5.352, 12.175], [2.042, 6.745, 12.248], [-2.106, 10.977, 12.254], [-0.205, 2.655, 12.397], [-1.42, 8.193, 12.321], [-4.086, 12.943, 12.384], [-4.001, 3.797, 12.362], [-6.329, 6.271, 12.554], [-4.754, 9.03, 12.518], [-0.243, 10.361, 14.441], [2.634, 8.935, 14.436], [0.58, 4.558, 14.511], [-2.048, 3.217, 14.457], [0.198, 7.438, 14.497], [-2.744, 8.919, 14.54], [-2.377, 6.049, 14.603], [-7.882, 6.04, 14.725], [-5.232, 7.487, 14.751], [-5.051, 4.657, 14.64], [-3.201, 11.805, 14.74], [-5.575, 10.336, 14.759], [1.204, 9.661, 16.751], [-0.935, 5.318, 16.785], [-1.278, 8.221, 16.819], [-3.501, 3.862, 16.811], [-0.648, 2.448, 16.84], [-1.662, 11.081, 16.885], [1.557, 6.774, 16.843], [-6.761, 8.205, 16.945], [-3.833, 6.742, 16.936], [-6.392, 5.297, 16.965], [-4.631, 12.558, 16.916], [-4.164, 9.626, 16.989], [-3.128, 11.791, 19.187], [-5.284, 7.459, 19.227], [-7.849, 5.996, 19.18], [2.649, 8.934, 19.126], [-5.669, 10.383, 19.183], [0.472, 4.586, 19.148], [-2.042, 3.136, 19.086], [-0.221, 10.38, 19.117], [0.134, 7.507, 19.102], [-2.392, 6.034, 19.101], [-4.92, 4.548, 19.179], [-2.739, 8.931, 19.193], [-4.567, 12.51, 21.505], [-6.722, 8.132, 21.453], [-0.586, 2.374, 21.483], [1.226, 9.688, 21.451], [1.589, 6.768, 21.423], [-0.933, 5.299, 21.408], [-3.472, 3.849, 21.495], [-1.644, 11.091, 21.504], [-1.275, 8.236, 21.465], [-3.868, 6.754, 21.454], [-6.406, 5.25, 21.482], [-4.203, 9.65, 21.528]]}}, {"contact_face": "(100)", "contact_strains_percent": [-2.1, -2.1], "area_angstrom2": 94.0, "formula": "Ga42Nb73Sb42", "electron_barrier_eV": 0.48, "hole_barrier_eV": 0.06, "interface_energy_J_per_m2": 0.59, "k_mesh": [4, 4, 1], "largest_force_eV_per_angstrom": 0.032, "relaxation_settled": true, "thickest_mixed_layer_angstrom": 0.3, "contact_atoms": 73, "contact_atoms_over_3.6_angstrom_from_the_semiconductors": 40, "structure_from_the_learned_potential": {"lattice_angstrom": [[4.336, 8.672, 0.0], [-8.672, 4.336, 0.0], [0.428, 2.084, 38.685]], "species": ["Nb", "Nb", "Nb", "Nb", "Nb", "Nb", "Nb", "Nb", "Nb", "Nb", "Nb", "Nb", "Nb", "Nb", "Nb", "Nb", "Nb", "Nb", "Ga", "Ga", "Ga", "Ga", "Sb", "Sb", "Sb", "Sb", "Sb", "Sb", "Ga", "Ga", "Ga", "Ga", "Ga", "Sb", "Sb", "Sb", "Sb", "Sb", "Ga", "Ga", "Ga", "Ga", "Ga", "Sb", "Sb", "Sb", "Sb", "Sb", "Ga", "Ga", "Ga", "Ga", "Ga", "Sb", "Sb", "Sb", "Sb", "Sb", "Ga", "Ga", "Ga", "Ga", "Ga", "Sb", "Sb", "Sb", "Sb", "Sb", "Ga", "Ga", "Ga", "Ga", "Ga", "Sb", "Sb", "Sb", "Sb", "Sb", "Ga", "Ga", "Ga", "Ga", "Ga", "Sb", "Sb", "Sb", "Sb", "Sb", "Ga", "Ga", "Ga", "Ga", "Ga", "Sb", "Sb", "Sb", "Sb", "Sb", "Ga", "Nb", "Sb", "Ga", "Ga", "Nb", "Nb", "Nb", "Nb", "Nb", "Nb", "Nb", "Nb", "Nb", "Nb", "Nb", "Nb", "Nb", "Nb", "Nb", "Nb", "Nb", "Nb", "Nb", "Nb", "Nb", "Nb", "Nb", "Nb", "Nb", "Nb", "Nb", "Nb", "Nb", "Nb", "Nb", "Nb", "Nb", "Nb", "Nb", "Nb", "Nb", "Nb", "Nb", "Nb", "Nb", "Nb", "Nb", "Nb", "Nb", "Nb", "Nb", "Nb", "Nb", "Nb", "Nb", "Nb", "Nb", "Nb"], "cartesian_positions_angstrom": [[-2.817, 10.026, -14.419], [2.997, 7.12, -14.485], [0.064, 8.58, -14.413], [1.496, 4.207, -14.396], [0.096, 1.348, -14.386], [-4.283, 7.099, -14.306], [-5.676, 4.26, -14.283], [-1.369, 5.707, -14.233], [-2.794, 2.806, -14.219], [-5.037, 9.21, -12.877], [2.258, 9.204, -12.814], [0.886, 6.448, -12.804], [-3.458, 12.236, -12.77], [-0.726, 10.678, -12.636], [-2.144, 8.018, -12.626], [-3.503, 5.028, -12.498], [-0.512, 3.48, -12.521], [-6.553, 6.425, -12.489], [-2.833, 2.595, -11.391], [3.059, 7.016, -11.449], [-1.188, 5.907, -11.381], [1.572, 4.484, -10.959], [0.167, 8.547, -10.855], [-5.647, 4.164, -10.817], [-4.358, 7.3, -10.839], [-0.122, 1.113, -10.779], [-3.051, 10.13, -10.782], [-1.951, 4.224, -9.529], [-4.39, 4.333, -8.326], [0.713, 4.334, -8.389], [-5.222, 8.67, -8.395], [3.458, 8.791, -8.266], [0.931, 8.648, -8.266], [-0.002, 10.771, -6.914], [-4.38, 6.563, -6.899], [-4.376, 10.872, -7.013], [0.03, 2.207, -6.881], [0.054, 6.506, -6.945], [2.168, 6.504, -5.366], [-2.168, 2.168, -5.366], [-2.168, 6.504, -5.366], [-2.168, 10.84, -5.366], [-6.504, 6.504, -5.366], [2.168, 8.672, -3.833], [-2.168, 4.336, -3.833], [-2.168, 8.672, -3.833], [-6.504, 4.336, -3.833], [-6.504, 8.672, -3.833], [-4.336, 8.672, -2.3], [0.0, 0.0, -2.3], [0.0, 4.336, -2.3], [0.0, 8.672, -2.3], [-4.336, 4.336, -2.3], [-4.336, 10.84, -0.766], [0.0, 2.168, -0.766], [0.0, 6.504, -0.766], [0.0, 10.84, -0.766], [-4.336, 6.504, -0.766], [-2.168, 6.504, 0.766], [-2.168, 10.84, 0.766], [-6.504, 6.504, 0.766], [2.168, 6.504, 0.766], [-2.168, 2.168, 0.766], [-2.168, 8.672, 2.3], [-6.504, 4.336, 2.3], [-6.504, 8.672, 2.3], [2.168, 8.672, 2.3], [-2.168, 4.336, 2.3], [0.0, 4.336, 3.833], [0.0, 8.672, 3.833], [-4.336, 4.336, 3.833], [-4.336, 8.672, 3.833], [0.0, 0.0, 3.833], [0.0, 6.504, 5.366], [0.0, 10.84, 5.366], [-4.336, 6.504, 5.366], [-4.336, 10.84, 5.366], [0.0, 2.168, 5.366], [-6.503, 6.55, 6.959], [2.152, 6.433, 6.88], [-2.128, 2.203, 6.896], [-2.181, 6.495, 6.931], [-2.183, 10.805, 6.871], [2.11, 8.639, 8.335], [-6.47, 4.268, 8.422], [-2.16, 4.337, 8.498], [-2.134, 8.699, 8.477], [-6.458, 8.728, 8.578], [-4.332, 3.357, 9.74], [0.055, 9.497, 9.791], [-4.386, 12.729, 9.803], [-0.009, 4.672, 10.101], [-4.208, 8.923, 10.22], [-0.203, 2.102, 11.052], [-4.272, 11.266, 12.14], [-2.948, 7.144, 12.264], [0.887, 8.529, 12.262], [-4.616, 3.905, 12.331], [-0.306, 5.594, 12.5], [-1.723, 9.827, 12.539], [-5.99, 8.393, 12.534], [-1.95, 2.779, 12.882], [-7.294, 5.477, 12.907], [3.278, 9.08, 13.946], [2.032, 6.419, 13.967], [-5.105, 6.226, 14.131], [0.436, 3.391, 14.069], [-2.488, 4.958, 14.188], [-0.957, 7.714, 14.257], [-3.807, 9.181, 14.241], [-2.39, 11.98, 14.227], [0.389, 10.555, 14.301], [-7.464, 5.561, 15.722], [-1.695, 2.661, 15.754], [-6.012, 8.452, 15.748], [-0.204, 5.549, 15.759], [-4.586, 11.352, 15.842], [1.23, 8.419, 15.861], [-1.692, 9.873, 15.956], [-4.572, 4.118, 15.948], [-3.117, 7.002, 15.973], [-2.379, 4.829, 17.554], [0.496, 3.39, 17.416], [-5.298, 6.291, 17.525], [-3.83, 1.944, 17.573], [-0.949, 0.509, 17.426], [-6.75, 3.41, 17.55], [-0.937, 7.694, 17.594], [1.942, 6.262, 17.45], [-3.86, 9.163, 17.57], [-4.553, 4.133, 19.286], [-1.65, 2.678, 19.2], [-7.452, 5.579, 19.179], [-1.67, 9.897, 19.31], [1.227, 8.445, 19.226], [-4.567, 11.344, 19.208], [-3.11, 7.007, 19.328], [-0.215, 5.553, 19.236], [-6.011, 8.45, 19.218], [-6.716, 3.414, 20.911], [-3.825, 1.974, 20.936], [-0.939, 0.52, 20.846], [-3.833, 9.18, 20.973], [-0.945, 7.738, 20.997], [1.941, 6.288, 20.906], [-5.266, 6.306, 20.967], [-2.375, 4.867, 20.986], [0.514, 3.414, 20.896], [-4.558, 11.353, 22.586], [-1.663, 9.933, 22.685], [1.207, 8.48, 22.604], [-6.002, 8.467, 22.674], [-3.094, 7.041, 22.802], [-0.219, 5.595, 22.721], [-7.42, 5.59, 22.595], [-4.536, 4.158, 22.687], [-1.65, 2.716, 22.611]]}, "structure_relaxed_in_r2scan": {"lattice_angstrom": [[4.336, 8.672, 0.0], [-8.672, 4.336, 0.0], [0.471, 1.998, 38.587]], "species": ["Nb", "Nb", "Nb", "Nb", "Nb", "Nb", "Nb", "Nb", "Nb", "Nb", "Nb", "Nb", "Nb", "Nb", "Nb", "Nb", "Nb", "Nb", "Ga", "Ga", "Ga", "Ga", "Sb", "Sb", "Sb", "Sb", "Sb", "Sb", "Ga", "Ga", "Ga", "Ga", "Ga", "Sb", "Sb", "Sb", "Sb", "Sb", "Ga", "Ga", "Ga", "Ga", "Ga", "Sb", "Sb", "Sb", "Sb", "Sb", "Ga", "Ga", "Ga", "Ga", "Ga", "Sb", "Sb", "Sb", "Sb", "Sb", "Ga", "Ga", "Ga", "Ga", "Ga", "Sb", "Sb", "Sb", "Sb", "Sb", "Ga", "Ga", "Ga", "Ga", "Ga", "Sb", "Sb", "Sb", "Sb", "Sb", "Ga", "Ga", "Ga", "Ga", "Ga", "Sb", "Sb", "Sb", "Sb", "Sb", "Ga", "Ga", "Ga", "Ga", "Ga", "Sb", "Sb", "Sb", "Sb", "Sb", "Ga", "Nb", "Sb", "Ga", "Ga", "Nb", "Nb", "Nb", "Nb", "Nb", "Nb", "Nb", "Nb", "Nb", "Nb", "Nb", "Nb", "Nb", "Nb", "Nb", "Nb", "Nb", "Nb", "Nb", "Nb", "Nb", "Nb", "Nb", "Nb", "Nb", "Nb", "Nb", "Nb", "Nb", "Nb", "Nb", "Nb", "Nb", "Nb", "Nb", "Nb", "Nb", "Nb", "Nb", "Nb", "Nb", "Nb", "Nb", "Nb", "Nb", "Nb", "Nb", "Nb", "Nb", "Nb", "Nb", "Nb", "Nb", "Nb"], "cartesian_positions_angstrom": [[-2.826, 10.068, -14.413], [2.968, 7.152, -14.479], [0.039, 8.616, -14.384], [1.458, 4.267, -14.29], [0.074, 1.376, -14.32], [-4.307, 7.159, -14.249], [-5.673, 4.285, -14.223], [-1.41, 5.74, -14.184], [-2.802, 2.836, -14.174], [-4.983, 9.277, -12.902], [2.246, 9.238, -12.81], [0.833, 6.513, -12.789], [-3.433, 12.264, -12.785], [-0.702, 10.718, -12.634], [-2.161, 8.04, -12.609], [-3.481, 5.064, -12.424], [-0.554, 3.498, -12.396], [-6.576, 6.428, -12.435], [-2.859, 2.565, -11.248], [3.062, 7.038, -11.435], [-1.187, 5.975, -11.25], [1.592, 4.549, -11.083], [0.148, 8.573, -10.831], [-5.605, 4.18, -10.785], [-4.407, 7.362, -10.837], [-0.15, 1.083, -10.772], [-3.026, 10.172, -10.739], [-1.924, 4.253, -9.451], [-4.418, 4.316, -8.323], [0.759, 4.297, -8.416], [-5.145, 8.622, -8.432], [3.458, 8.797, -8.279], [0.931, 8.63, -8.262], [-0.005, 10.754, -6.914], [-4.381, 6.544, -6.889], [-4.386, 10.861, -7.03], [0.033, 2.191, -6.868], [0.058, 6.475, -6.951], [2.168, 6.504, -5.366], [-2.168, 2.168, -5.366], [-2.168, 6.504, -5.366], [-2.168, 10.84, -5.366], [-6.504, 6.504, -5.366], [2.168, 8.672, -3.833], [-2.168, 4.336, -3.833], [-2.168, 8.672, -3.833], [-6.504, 4.336, -3.833], [-6.504, 8.672, -3.833], [-4.336, 8.672, -2.3], [0.0, 0.0, -2.3], [0.0, 4.336, -2.3], [0.0, 8.672, -2.3], [-4.336, 4.336, -2.3], [-4.336, 10.84, -0.766], [0.0, 2.168, -0.766], [0.0, 6.504, -0.766], [0.0, 10.84, -0.766], [-4.336, 6.504, -0.766], [-2.168, 6.504, 0.766], [-2.168, 10.84, 0.766], [-6.504, 6.504, 0.766], [2.168, 6.504, 0.766], [-2.168, 2.168, 0.766], [-2.168, 8.672, 2.3], [-6.504, 4.336, 2.3], [-6.504, 8.672, 2.3], [2.168, 8.672, 2.3], [-2.168, 4.336, 2.3], [0.0, 4.336, 3.833], [0.0, 8.672, 3.833], [-4.336, 4.336, 3.833], [-4.336, 8.672, 3.833], [0.0, 0.0, 3.833], [0.0, 6.504, 5.366], [0.0, 10.84, 5.366], [-4.336, 6.504, 5.366], [-4.336, 10.84, 5.366], [0.0, 2.168, 5.366], [-6.505, 6.532, 6.947], [2.148, 6.44, 6.858], [-2.128, 2.218, 6.89], [-2.191, 6.504, 6.946], [-2.187, 10.803, 6.879], [2.06, 8.64, 8.319], [-6.491, 4.268, 8.434], [-2.18, 4.338, 8.505], [-2.178, 8.708, 8.524], [-6.518, 8.728, 8.524], [-4.352, 3.396, 9.78], [0.038, 9.528, 9.828], [-4.436, 12.774, 9.775], [-0.026, 4.703, 10.106], [-4.328, 8.854, 10.198], [-0.189, 2.111, 11.017], [-4.225, 11.238, 12.044], [-2.87, 7.155, 12.224], [0.952, 8.556, 12.281], [-4.54, 3.974, 12.383], [-0.276, 5.565, 12.47], [-1.652, 9.836, 12.527], [-5.987, 8.349, 12.544], [-1.867, 2.868, 12.848], [-7.197, 5.589, 12.825], [3.354, 9.109, 13.86], [2.106, 6.411, 13.942], [-5.048, 6.266, 14.197], [0.476, 3.418, 14.222], [-2.388, 5.003, 14.254], [-0.901, 7.72, 14.246], [-3.756, 9.209, 14.198], [-2.388, 12.01, 14.149], [0.453, 10.577, 14.278], [-7.43, 5.562, 15.73], [-1.645, 2.673, 15.784], [-5.955, 8.462, 15.75], [-0.158, 5.557, 15.812], [-4.535, 11.372, 15.786], [1.271, 8.435, 15.792], [-1.647, 9.902, 15.902], [-4.534, 4.13, 15.921], [-3.053, 7.019, 15.989], [-2.347, 4.841, 17.575], [0.524, 3.387, 17.436], [-5.24, 6.285, 17.519], [-3.793, 1.967, 17.5], [-0.925, 0.505, 17.392], [-6.727, 3.434, 17.478], [-0.902, 7.705, 17.552], [1.985, 6.283, 17.416], [-3.812, 9.176, 17.531], [-4.536, 4.128, 19.264], [-1.638, 2.665, 19.173], [-7.418, 5.563, 19.138], [-1.641, 9.898, 19.228], [1.229, 8.448, 19.162], [-4.55, 11.348, 19.161], [-3.088, 7.013, 19.358], [-0.173, 5.552, 19.247], [-5.983, 8.447, 19.186], [-6.704, 3.389, 20.848], [-3.817, 1.948, 20.867], [-0.936, 0.481, 20.788], [-3.825, 9.167, 20.943], [-0.937, 7.72, 20.984], [1.954, 6.273, 20.883], [-5.237, 6.283, 20.965], [-2.354, 4.834, 20.995], [0.536, 3.388, 20.858], [-4.565, 11.312, 22.546], [-1.656, 9.894, 22.632], [1.191, 8.43, 22.581], [-6.004, 8.436, 22.682], [-3.078, 7.01, 22.782], [-0.19, 5.541, 22.715], [-7.392, 5.568, 22.547], [-4.515, 4.104, 22.654], [-1.635, 2.671, 22.578]]}}], "notes_on_the_results": {"notes": ["in cell 1 the two interfaces together are rich in the semiconductor's anions, as the search could choose among a face's endings and add atoms; a real contact with fewer to draw on could have another barrier", "at electron barriers under 0.20 eV the Fermi level is inside r²SCAN's own conduction band, whose electrons may hold the barrier up", "at hole barriers under −0.07 eV the Fermi level is inside r²SCAN's own valence band, whose holes may hold the barrier up", "in 2 of its 4 cells the two crystals have mixed, so the interface isn't abrupt: the barrier there is that of the mixed layer found, and not of the contact's own crystal and face, and the interface energy includes the heat of that reaction, as far as this thin cell and short search let it go", "the search could add or remove atoms at the chemical potentials given, as if from a reservoir, and the interface energy includes what that gained; had the two crystals been their only source, with pure elements left over, the same cells would give 0.58 J/m², or less if those elements reacted in turn", "the calculated gap is 0.2 to 0.4 eV narrower than the measured one"]}, "run_times": ["structure search with the learned potential PET-MAD, 5 runs (154 to 202 atoms): 479 to 2,345 s each on 16 vCPUs (AMD EPYC, Intel Xeon).", "r²SCAN relaxation in our DFT code, 3 runs (154 to 160 atoms): 415 to 637 s each on 16 vCPUs (AMD EPYC, Intel Xeon).", "r²SCAN single point in our DFT code (154 atoms): 506 s on 60 vCPUs (AMD EPYC).", "r²SCAN relaxation in our DFT code (193 atoms): 218 s on 60 vCPUs (AMD EPYC).", "r²SCAN single point in our DFT code, 3 runs (157 to 193 atoms): 168 to 229 s each on 60 vCPUs (AMD EPYC, Intel Xeon)."]}